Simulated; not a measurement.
{"formula": "CaYNi4Sn2", "space_group": "P-6m2", "property": "orbital make-up of the electronic states", "method": {"name": "r²SCAN, with Löwdin's projections of the states", "program": "our DFT code", "known_error": "In our tests on 61 crystals, our DFT code and VASP agreed within 0.05 eV on a centre and 1 point on a share nine times in ten, but another choice of orbitals often changes a share by 10 to 60% of itself, and typically moves a centre by 0.1 eV, or by 0.3 for an early metal's d and 0.7 for a metal's p."}, "notes": ["Our DFT code projects the states on free atoms' orbitals, made orthogonal by Löwdin's method, and our own script averages over energy, so counts and shares are approximate.", "A shell's centre is the mean energy of the middle 80% of its filled states, over all its element's atoms, and its marks are the means around their 10% and 90% points. Its count includes its share of the bonds, so a formally empty shell has one too.", "Energies are from the Fermi level, and states are counted down to −12 eV, or −17 for Y 4d, Sn 5s and Sn 5p. A shell may have gaps between its marks, so its centre is a mean and needn't be a level. Weight in a distant band can pull a mark far out, and the centre too.", "Densities of states are of both spins, and are converged to about 5%, except beside narrow peaks and in dips. Those at the Fermi level are averaged over about 0.1 eV, so beside a steep edge they take in its tail.", "The rest of the states lies in shells that aren't named, such as most elements' outer s, or in no orbital, as between the atoms. Most metals' empty p shells aren't projected on, so their neighbours' counts and shares take in part of that weight.", "The empty d shell of Ca is projected on for the shares, and not for the counts.", "The d shells of Ca and Y are wide enough to take in part of the neighbours' states, so their weight in the filled states and at the Fermi level can be too high.", "These states are calculated without spin–orbit coupling, which would split Sn 5p."], "values": {"filled_shells": {"Y 4d": {"electrons_per_atom": 2.1, "centre_eV": -2.49, "lower_mark_eV": -6.4, "upper_mark_eV": -0.5}, "Ni 3d": {"electrons_per_atom": 9.0, "centre_eV": -1.7, "lower_mark_eV": -2.9, "upper_mark_eV": -0.9}, "Sn 5s": {"electrons_per_atom": 1.4, "centre_eV": -8.26, "lower_mark_eV": -9.4, "upper_mark_eV": -4.4}, "Sn 5p": {"electrons_per_atom": 3.3, "centre_eV": -3.22, "lower_mark_eV": -5.2, "upper_mark_eV": -0.6}}, "states_at_the_fermi_level_per_eV_per_atom": 0.62, "mean_states_per_eV_per_atom_in_ranges_from_the_fermi_level": {"−1.5 to 0 eV": 1.51, "−0.3 to 0 eV": 0.6, "0 to 0.3 eV": 0.59, "0 to 1.5 eV": 0.51}, "shares_at_the_fermi_level_percent": {"Ni 3d": 45, "Sn 5p": 23, "Y 4d": 10, "Ca 3d": 5, "Sn 5s": 1, "the rest": 15}, "states_at_the_fermi_level_per_eV_per_atom_of_its_element": {"Ca 3d": 0.25, "Y 4d": 0.51, "Ni 3d": 0.56, "Sn 5s": 0.022, "Sn 5p": 0.58}}, "structure": {"cell": {"a": 4.314, "c": 9.216}, "sites": [["Ca", "1a", 0, 0, 0], ["Y", "1d", "1/3", "2/3", 0.5], ["Ni", "2g", 0, 0, 0.3181], ["Ni", "2h", "1/3", "2/3", 0.2071], ["Sn", "2i", "2/3", "1/3", 0.2515]], "relaxed_in": "r²SCAN", "starting_structure": "a calculated one from the Open Quantum Materials Database"}, "ground_state": {"method": "r²SCAN", "program": "our DFT code", "energy_above_hull_meV_per_atom": 68, "magnetic_order": "none"}, "notes_on_the_results": {"notes": ["Within 1.5 eV of the Fermi level the density of states, per eV and atom and averaged over about 0.1 eV, is highest (4.01) at −1.15 eV. It stays above half of that from −1.38 to −0.98 eV. Within 1.5 eV of the Fermi level it is lowest (0.25) at the upper end of that range."]}, "run_times": {"this_property": ["Our DFT code, r²SCAN single point with density of states, 2 runs (8 atoms, 400 k-points, 2,268-point k-mesh for the density of states): 60 to 61 s each on 4 vCPUs (AMD EPYC).", "Of these, the runs added for the analysis of the shells (methods run: r²SCAN) used 4.1 vCPU-minutes.", "Of these, the runs added for the analysis of the Fermi level (methods run: r²SCAN) used 4.0 vCPU-minutes.", "A calculation may also rest on runs that weren't added for it."]}}